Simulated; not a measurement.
{"formula": "MnUO4", "space_group": "Cmmm", "property": "refractive index and optical absorption", "method": {"name": "r²SCAN+U by independent particles, moved to HSE06's gap, without excitons, local fields, phonons or spin–orbit coupling", "program": "dft", "known_error": "We have no test on magnets, and in our tests on 54 other crystals with direct gaps over 1.2 eV, it missed the refractive index measured below the gap by 3% on average."}, "notes": ["Spin–orbit coupling, which is left out, narrows the band gap by an estimated 0.15 eV, and may move the onsets by as much.", "The onsets share the error of HSE06's gap. In our tests on eight chalcogenides of divalent manganese, HSE06 missed the measured gap by 0.3 eV on average, and was about 1 eV too narrow in the one oxide.", "Coordinates of k are in the reciprocal axes of the conventional cell.", "The remaining notes are on the crystal's structure and ground state.", "A measured crystal that otherwise matches it is reported with a distortion to a lower symmetry, which the calculated one lacks.", "In our tests on oxides of divalent Mn or Ni, the gap in r²SCAN with a U was mostly too narrow, by up to 1.8 eV.", "With spin–orbit coupling a gap in r²SCAN+U is usually too narrow, so it needn't be nearer the real one than the gap without.", "r²SCAN+U can choose the wrong magnetic order, or give one to a crystal that really has none."], "structure": {"cell": {"a": 6.658, "b": 6.74, "c": 3.51}, "sites": [["Mn", "2a", 0, 0, 0], ["U", "2c", 0.5, 0, 0.5], ["O", "4h", 0.207, 0, 0.5], ["O", "4i", 0, 0.309, 0]], "relaxed_in": "r²SCAN+U (U = 1.7 eV on Mn and 1 eV on uranium)", "starting_structure": "a calculated one from the Alexandria database"}, "values": {"refractive_index_at_long_wavelengths": 2.34, "electronic_permittivity": 5.5, "refractive_index_at_589_nm": 2.85, "refractive_index_at_589_nm_by_polarisation": {"along a": 2.56, "along b": 3.14, "along c": 2.87}, "birefringence_at_long_wavelengths": 0.145, "birefringence_at_589_nm": 0.575, "abbe_number": null, "onset_of_direct_absorption_at_1_per_μm_eV": 2.01, "onset_above_band_gap_eV": 0.06, "onset_of_direct_absorption_at_10_per_μm_eV": 2.22, "direct_absorption_at_589_nm_per_μm": 5.2, "efficiency_of_an_ideal_solar_cell_0.5_μm_thick_by_direct_absorption_percent": 21.6}, "ground_state": {"method": "r²SCAN+U", "program": "dft", "energy_above_hull_meV_per_atom": 17, "magnetic_order": "ferromagnetic"}, "notes_on_the_results": {"notes": ["Every transition is moved up by 0.91 eV, which makes the least direct gap 2.01 eV, as in HSE06. The band gap in HSE06 is 1.95 eV, and without phonons nothing is absorbed between the two.", "The transition across r²SCAN+U's least direct gap, at the zone-boundary point k = (0.5, 0.5, 0.5), is weak: its Kane energy 2|p|²/m is 0.41 eV, as a mean over polarisations (0.04 along a, 1.2 along b and 0.00 along c). No transition at that point up to 3.0 eV higher has a mean Kane energy of 1 eV.", "Some polarisation reaches 1 per μm at 2.01 eV, and at 2.34 eV all of them do, a spread of 0.34 eV. By axis, it is first reached at 2.34 eV along a, 2.01 eV along b and 2.14 eV along c.", "Up to 9 eV, the mean ε₂, smoothed by 0.1 eV, has 6 peaks, of which the lowest in energy and the most prominent are 2.7 at 2.4 eV, 3.5 at 3.5 eV, 3.2 at 4.3 eV and 4.7 at 5.5 eV.", "Light of 589 nm lies above the direct gap, so the index there is the real part of a complex one, which we haven't tested and which can change fast with the wavelength. The mean index doesn't rise from 656 nm to 486, where it is 2.62 and 2.41, so it has no Abbe number.", "Sunlight (AM1.5G) offers 15.7 mA/cm² above the band gap of 1.95 eV, of which a film 500 nm thick on a mirror, with no reflection at its front, absorbs 14.2 by direct transitions. With only the radiative loss of a perfect absorber with that gap, a film's efficiency would be 21.6%.", "In a magnet one shift for all transitions is crude, and those within an ion's own shell, which colour many such crystals, are missing. If p, d or f levels of uranium form a band edge, spin–orbit coupling mixes them, which can brighten a weak or forbidden transition, though not one that parity forbids, and can shrink the spread between polarisations. r²SCAN+U misplaces the f levels of uranium, so the transitions from or to them are unreliable."]}, "run_times": {"this_property": ["HSE06 single point with band energies (6 atoms, 90 k-points, bands at 5 k-points, spin-polarised): 71 s on 16 vCPUs (Intel Xeon).", "r²SCAN+U single point with independent-particle optics, 2 runs (6 atoms, 448 k-points, spin-polarised): 62 s (1 k-point for the optics, 26 empty bands) and 21 min (35 empty bands, k·p interpolation between the k-points) on 4 vCPUs (Intel Xeon).", "Together these used 1.8 vCPU-hours."]}}